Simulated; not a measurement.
{"formula": "IrGe2", "space_group": "I4/mcm", "property": "Mössbauer parameters", "of": {"nucleus": "193Ir"}, "method": {"name": "r²SCAN", "program": "dft", "known_error": "These runs use's own PAW data, which differ from the ground state's."}, "notes": ["Spin–orbit coupling is left out, which can move the gradients at and beside Ir. In our tests it moved some heavy elements' by next to nothing, and Bi's in Bi₂Se₃ by over half."], "structure": {"cell": {"a": 5.865, "c": 5.543}, "sites": [["Ir", "4a", 0, 0, 0.25], ["Ge", "8h", 0.1509, 0.6509, 0]], "relaxed_in": "r²SCAN", "starting_structure": "a guess, made by putting other elements into a known structure and scaling its cell"}, "values": {"sites": {"Ir": {"isomer_shift_mm_per_s": -0.67, "quadrupole_splitting_mm_per_s": -0.55, "Vzz_1e21_V_per_m2": -3.57, "asymmetry": 0, "Vzz_axis": "along c (towards a neighbouring Ir)"}}}, "ground_state": {"method": "r²SCAN", "program": "dft", "energy_above_hull_meV_per_atom": 152, "magnetic_order": "none"}, "notes_on_the_results": {"notes": ["The parameters are for atoms at rest. Velocities are for the γ ray of 73 keV. The splitting has the sign of eQVzz, for the ground level's tabulated quadrupole moment Q of +751 mb (Stone, IAEA, INDC(NDS)-0833, 2021).", "By Löwdin's projections in the DFT code, Ir's d orbitals hold 8.06 electrons, and dxy + dx²−y² − (dxz + dyz)/2 − dz² is +0.05, with z along the axis of Vzz. These counts move charge from anions to cations, so they compare only between sites with like neighbours, and to about 0.03 electron. A positive imbalance makes Vzz more positive, but uneven p orbitals, which aren't counted, often outweigh it.", "The isomer shift is against Ir metal, from the density at the nucleus by a straight line that is fitted to the measured shifts of 7 sites. So few sites make the known error itself unsure, and five of them are complex ions, which we calculated in salts of our own choice.", "The remaining notes are on the crystal's structure and ground state.", "Another structure of this formula, one built by analogy in space group Cmce, lies 110 meV per atom below the crystal."]}, "run_times": {"this_property": ["r²SCAN single point with electric field gradients (6 atoms, 4,000 k-points): 46 s on 4 vCPUs (Intel Xeon).", "r²SCAN single point with electric field gradients on a coarser k-mesh as a check (6 atoms, 1,944 k-points): 13 s on 4 vCPUs (Intel Xeon).", "r²SCAN single point (6 atoms, 864 k-points): 6 s on 4 vCPUs (AMD EPYC).", "Together these used 4.3 vCPU-minutes."]}}